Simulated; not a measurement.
{"formula": "Ti4Ga3", "space_group": "P6/mmm", "property": "optical response and colour of a metal", "method": {"name": "r²SCAN", "program": "dft", "known_error": "In our tests on 21 metals, its reflectance near 633 nm missed the measured one by 4 percentage points in the median, but by 19 to 28 in copper, TiN and AuAl₂, and in an earlier test by 38 in VN."}, "notes": ["The spectrum is that of independent particles, without local fields or spin–orbit coupling. The free electrons' damping isn't calculated, but taken as 0.1 eV. The transitions between bands are smeared by 0.1 eV, and their lifetimes, which would smooth peaks and dips, are left out.", "A reflectance is a flat surface's at normal incidence, and the colour is that of its mirror reflection in daylight. They and ε are means over polarisations. The film is free-standing and has that mean ε, and the sunlight is AM1.5G. The sphere is far smaller than the wavelength, and a value for a range is a mean over photon energy.", "The lowest plasmon is taken as the first energy at which ε₁ rises through zero with an ε₂ under 2, or under 5 if that zero is sharp. The strongest peak of energy loss can lie far higher. Over 8 eV ε₁ often grazes zero, so the plasmon can be many eV wide, and another zero could have counted. Its energy hasn't been tested against measurement."], "values": {"unscreened_plasma_energy_of_free_electrons_eV": 3.78, "least_unscreened_plasma_energy_over_polarisations_eV": 3.05, "polarisation_of_plasmon_and_onset": "along c", "lowest_plasmon_eV": 17.25, "interband_onset_eV": null, "reflectance_percent": {"450 nm": 51, "550 nm": 54, "633 nm": 57, "650 nm": 58}, "permittivity_at_633_nm": {"ε1": -2.7, "ε2": 21}, "interband_ε2": {"0.5 eV": 52, "0.75 eV": 74, "1 eV": 42, "1.25 eV": 31, "1.5 eV": 25, "2 eV": 20, "3 eV": 12, "5 eV": 11}, "plasmonic_quality_−ε1/ε2_at_633_nm": 0.13, "colour_CIELAB": {"L*": 78, "a*": 2, "b*": 2, "C*": 3}, "sunlight_absorbed_by_an_opaque_piece_percent": 41, "daylight_through_a_10_nm_film_percent": 24, "width_of_hyperbolic_range_eV": 0.0, "absorption_of_a_small_sphere_in_water_um2_per_um3": {"400 to 700 nm": 16, "700 to 1350 nm": 4.9}, "mean_interband_ε2_from_800_to_2500_nm": 46}, "structure": {"cell": {"a": 5.088, "c": 4.859}, "sites": [["Ti", "2c", "1/3", "2/3", 0], ["Ti", "2e", 0, 0, 0.233], ["Ga", "3g", 0.5, 0, 0.5]], "relaxed_in": "r²SCAN", "starting_structure": "a guess, made by putting other elements into a known structure and scaling its cell"}, "ground_state": {"method": "r²SCAN", "program": "dft", "energy_above_hull_meV_per_atom": 31, "magnetic_order": "none"}, "notes_on_the_results": {"notes": ["The free electrons' plasma energy is 3.78 eV (3.1 across c and 4.9 along c). The plasmon is given for light polarised along c, where the crystal conducts best. That polarisation's ε₁ first rises through zero at 1.06 eV, but with an ε₂ of 33 that is too damped to count as a plasmon. The lowest zero that is sharp, or has little loss, is the plasmon at 17.25 eV.", "Up to 8 eV, the mean ε₂ of the transitions between bands has local peaks of 79 at 0.7 eV, 16 at 4.5 eV and 15 at 5.5 eV. For light polarised along c, the ε₂ of the transitions between bands is already over 1 at 0.3 eV, the lowest energy that is looked at, so no onset is given. A clear window, in which it stays under 1 just above the plasmon, is looked for only where the plasmon lies under 5 eV.", "At 633 nm, depending on the polarisation, it reflects 56% across c and 59% along c, a contrast of 3 points.", "Between 0.5 and 5 eV, a small sphere of it in water absorbs with its most prominent peak at 3.30 eV, where its cross-section for each volume is 31 μm² per μm³ and ε is 0.25 + 9.0i for the polarisation that absorbs most. By 5 eV that cross-section has risen further, to 42. The sphere's plasmon needs ε₁ near −3.5 and a small ε₂.", "From 4.55 eV to 5.46 eV, ε₁ is negative for one polarisation and positive for another, and that is the widest of several such stretches. But to count as hyperbolic it has to be larger in size than ε₂ in both, and no such range is 0.05 eV wide. Within that stretch it comes nearest at 5.20 eV, where ε is 3.2 + 12i across c and −3.8 + 9.9i along c."]}, "run_times": {"this_property": ["r²SCAN single point with independent-particle optics (7 atoms, 9×9×9 k-mesh, 99 bands, k·p interpolation between the k-points): 59 s on 4 vCPUs (AMD EPYC)."]}}